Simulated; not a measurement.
{"formula": "ZnAl2VO6", "space_group": "C2/c", "property": "relaxed structure and formation energy", "method": {"name": "r²SCAN+U (U = 1 eV on V)", "program": "dft", "known_error": "On oxides and halides with a U in our tests, it missed measured formation enthalpies by 0.03 eV per atom and volumes by 1% on average. Its competing phases and elements may have used any of our builds. Put on one zero, their energies agreed within 0.13 meV per atom in nine of ten, but about one magnetic run in fifty ended in another state."}, "notes": ["A learned potential took the relaxation's first steps, and DFT finished it. No distortion of lower symmetry was looked for, except any that an order of spins or orbitals brings, so the crystal may be unstable against one.", "The hull is built from a list of measured and predicted phases of these elements, in the same method. Most of those were relaxed by a learned potential and then loosely by DFT, which in a few left the potential's cell as it was.", "The energies of the metals with a U, and of O₂, F₂ and Cl₂, each have a shift that is fitted to measured formation enthalpies.", "A label such as O1 counts that element's sites, in the structure's order.", "The formation energy is relative to hcp Zn, fcc Al, V's fitted energy and O₂'s fitted energy.", "Our list of phases has no other structure of this formula, so none was compared.", "In our tests on six oxides and oxyhalides of Ti or V with one d electron, the gap in r²SCAN with a U was 0.1 to 0.7 eV too narrow in three, but about 0.8 too wide in the three whose measured gaps are only 0.1 to 0.2 eV.", "r²SCAN+U can choose the wrong magnetic order, or give one to a crystal that really has none.", "A U can give moments to a compound with one d electron that really has none, as it does the metal SrVO₃, and VO₂, whose ions really pair."], "caution": "Some of these results are doubtful; see the notes after them.", "structure": {"cell": {"a": 10.142, "b": 8.097, "c": 5.672, "beta": 111.24}, "sites": [["Zn", "4e", 0, 0.2041, 0.25], ["Al", "8f", 0.2163, 0.0885, 0.7506], ["V", "4e", 0, 0.5977, 0.25], ["O", "8f", 0.0957, 0.3951, 0.1408], ["O", "8f", 0.1431, 0.2877, 0.7383], ["O", "8f", 0.1484, 0.0404, 0.4272]], "relaxed_in": "r²SCAN+U (U = 1 eV on V)", "before_relaxation": {"source": "a calculated one from the Alexandria database", "space_group": "C2/c", "cell": {"a": 10.286, "b": 8.23, "c": 5.736, "beta": 111.29}, "sites": [["Zn", "4e", 0, 0.2042, 0.25], ["Al", "8f", 0.2159, 0.0882, 0.7492], ["V", "4e", 0, 0.597, 0.25], ["O", "8f", 0.0965, 0.3967, 0.1419], ["O", "8f", 0.1427, 0.285, 0.7374], ["O", "8f", 0.1494, 0.0408, 0.426]]}}, "values": {"formation_energy_eV_per_atom": -2.722, "energy_above_hull_meV_per_atom": 104, "band_gap_eV": 1.34, "gap_is_direct": true, "least_direct_gap_eV": 1.34, "density_g_per_cm3": 4.07, "volume_Å3_per_atom": 10.85, "magnetic_order": "ferromagnetic", "kind_of_order_is_decided_in_this_method": true, "net_moment_μB_per_formula_unit": 1.0, "dimensions_of_bonding": 3, "is_polar": false, "nearest_neighbours_Å": {"V–O": 1.74, "Al–O": 1.75, "Zn–O": 1.98}, "neighbours": {"Zn": "6 O (2 at 1.98, 2 at 2.04 and 2 at 2.71 Å)", "Al": "4 O (2 at 1.75, 1 at 1.77 and 1 at 1.78 Å) [AlO₄ tetrahedron, angles 99 to 116°]", "V": "6 O (2 at 1.74, 2 at 2.07 and 2 at 2.11 Å, the nearest two 116° apart)", "O1": "1 Al at 1.78 Å, 1 Zn at 2.04 Å and 2 V at 2.07 and 2.11 Å", "O2": "1 V at 1.74 Å, 1 Al at 1.77 Å (V–O–Al 146°) and 1 Zn at 2.71 Å", "O3": "2 Al at 1.75 Å (130° apart) and 1 Zn at 1.98 Å"}, "shortest_distances_of_other_pairs_Å": {"Zn–Al": 3.04, "Al–Al": 3.18, "Zn–V": 3.19, "Al–V": 3.23, "V–V": 3.25}, "lowest_mixture_of_other_formulas": [{"formula": "ZnAl2O4", "space_group": "Fd-3m", "share_of_atoms": 0.7, "formation_energy_eV_per_atom": -2.981, "structure_is_from": "the Materials Project"}, {"formula": "VO2", "space_group": "P2_1/c", "share_of_atoms": 0.3, "formation_energy_eV_per_atom": -2.465, "structure_is_from": "our own calculations"}], "energy_above_that_mixture_meV_per_atom": 104}, "notes_on_the_results": {"notes": ["Through its 6 O, Zn shares edges with 2 Al and 3 V, and corners with 4 Al. Through its 4 O, Al shares an edge with 1 Zn, and corners with 2 Zn, 2 Al (Al–O–Al 130°) and 3 V. Through its 6 O, V shares edges with 3 Zn and 2 V, and corners with 6 Al.", "Occupations of the d shells' natural orbitals, out of 1 for each spin, with U = 1 eV on V: V, majority 0.99, 0.35, 0.31, 0.23, 0.21 and minority 0.31, 0.27, 0.20, 0.18, 0.10.", "The electrons with a U may settle in several states, and this is the lowest that a search found in this cell.", "The band gap is direct, at a point near k = (0, 0.48, 0). Both edges of the gap belong to the majority spin. Here k is in the reciprocal axes of the conventional cell."]}, "run_times": {"relaxation_and_ground_state": ["The learned potential PET-OMat, first guess at the structure, which DFT may not use (20 atoms): 8 s on 4 vCPUs (Intel Xeon).", "r²SCAN+U single point, 10 runs (20 atoms): from 10 s (48 k-points, light settings) to 22 s (60 k-points, spin-polarised, light settings) on 4 vCPUs (AMD EPYC), summing to 2.8 min.", "r²SCAN+U single point, 14 runs (spin-polarised): from 8 s (20 atoms, 64 k-points, light settings) to 80 s (80 atoms, 60 k-points) on 16 vCPUs (AMD EPYC), summing to 4.6 min.", "r²SCAN+U search for the lowest filling of the orbitals, 2 runs (20 atoms, 12 k-points, spin-polarised, light settings): 11 to 22 s each on 4 vCPUs (AMD EPYC).", "r²SCAN+U relaxation (20 atoms, 48 k-points, spin-polarised, 6 steps): 14 s on 16 vCPUs (AMD EPYC).", "r²SCAN+U single point with band energies, 2 runs (20 atoms, 240 k-points, spin-polarised): 19 s (bands at 11 k-points) and 23 s (bands at 79 k-points) on 16 vCPUs (AMD EPYC).", "Together these used 1.7 vCPU-hours."]}}